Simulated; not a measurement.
{"formula": "Sr2Pb3O8", "space_group": "C2/m", "property": "effective masses", "method": {"name": "r²SCAN without spin–orbit coupling or phonons, as the bare bands' conductivity masses, averaged over each edge's carriers at 300 K", "program": "The DFT code and BoltzTraP2 26.3.1", "known_error": "We have no test on bands as narrow as its holes', whose masses depend strongly on the functional, and whose real carriers often hop as small polarons, while in our tests the electrons' masses of 12 semiconductors were 8% off HSE06's."}, "notes": ["A carrier's mass is the harmonic mean over directions.", "The distance to the next band is the least at one k-point, among the states within 0.1 eV of the edge.", "Coordinates of k are in the reciprocal axes of the conventional cell.", "The remaining notes are on the crystal's structure and ground state.", "The gap in r²SCAN is typically 20 to 30% too narrow, by our tests."], "caution": "Some of these results are doubtful; see the notes after them.", "values": {"electron_mass_mₑ": 0.39, "electron_masses_by_direction_mₑ": {"along b": 0.35, "at 16° from [10−1]": 0.4, "at 26° from [101]": 0.42}, "electron_density_of_states_mass_mₑ": 0.38, "effective_density_of_conduction_states_at_300_K_per_cm3": 5.9e+18, "conduction_bottom_at": "Γ", "distance_to_the_next_conduction_band_eV": 2.38, "hole_mass_mₑ": 6.3, "hole_masses_by_direction_mₑ": {"along b": 4.4, "at 19° from a": 5.8, "at 19° from the normal to the ab plane": 13}, "hole_density_of_states_mass_mₑ": 15, "effective_density_of_valence_states_at_300_K_per_cm3": 1.4e+21, "valence_top_at": "near k = (0.1, 0.54, 0.08)", "distance_to_the_next_valence_band_eV": 0.0}, "structure": {"cell": {"a": 12.071, "b": 6.727, "c": 5.626, "beta": 110.95}, "sites": [["Sr", "4i", 0.2805, 0, 0.8421], ["Pb", "2a", 0, 0, 0], ["Pb", "4h", 0, 0.2614, 0.5], ["O", "4i", 0.1014, 0, 0.4149], ["O", "4i", 0.3902, 0, 0.5459], ["O", "8j", 0.1085, 0.2184, 0.8975]], "relaxed_in": "r²SCAN", "starting_structure": "a calculated one from the Alexandria database"}, "ground_state": {"method": "r²SCAN", "program": "dft", "energy_above_hull_meV_per_atom": 0, "magnetic_order": "none"}, "notes_on_the_results": {"notes": ["HSE06 puts the valence top at zone-boundary point k = (0, 0, 0.5), so the holes' masses may differ from these."]}, "run_times": {"this_property": ["r²SCAN single point with band energies, 5 runs (13 atoms, 48 k-points): from 8 s (bands at 201 k-points) to 19 s (bands at 320 k-points) on 16 vCPUs (Intel Xeon), summing to 56 s.", "r²SCAN single point with band energies (13 atoms, 48 k-points, bands at 1 k-point): 12 s on 4 vCPUs (Intel Xeon).", "BoltzTraP2, band interpolation and Boltzmann transport (13 atoms, 9 bands, 542 irreducible k-points): 7 s on 4 vCPUs (AMD EPYC).", "Together these used 16 vCPU-minutes."]}}